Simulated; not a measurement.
{"material": "amorphous SiO₂/largely crystalline HfO₂ with an oxide layer of 50% Rb and 50% Tb", "family": "dipole layers between amorphous silica and largely crystalline hafnia", "design": {"dopant": "Rb", "codopant": "Tb", "share": 50}, "added_cations_1e14_per_cm2": {"Rb": 3.63, "Tb": 3.63}, "method": "Learned potentials made this structure. NEP89 quenched the two films, and PET-MAD relaxed them, and then, with every mass set to 25 u, melted the middle of the stack at 5000 K, held it at 3200 K for 4.5 ps, cooled it to 1400 K in 9 ps and then to 100 K, and relaxed it. r²SCAN in our DFT code at 500 eV (PAW, Γ point, dipole correction) then relaxed it for up to 12 steps, towards 0.12 eV/Å. Atoms tagged 0 stayed where the potentials put them, and those tagged 2 moved as one body. The undoped stacks' and crystalline oxides' values were calculated beforehand in our DFT code, with the same PAW files. A threshold shift is the vacuum step of a blank, which is the same stack with a layer of HfO₂, less this stack's. The learned potential is poor for open 4f shells, so it melted Y in place of Tb, and only the DFT relaxation tells the two apart. There Tb is trivalent, with its 4f electrons held in the core, so their levels are left out of the gap.", "check_against_measurements": "This method missed its check: for six elements, differences between mean shifts were 0.32 V off, where 0.25 was allowed and predicting no change gives 0.44. That supports a large change's direction, and not its size. The other quantities are unchecked. No measured shift was compared for Rb. No measured shift was compared for Tb.", "limits": "There is no silicon channel, gate metal or fixed charge, and the layer was put at the interface by hand. The potentials have no explicit long-range electrostatics. PET-MAD's energies favour large dipoles more than r²SCAN's do, so it probably exaggerates differences between layers. The slab's free faces can set its gap. The melt's height is fixed by an assumed volume for each oxide, which the added thickness mostly repeats.", "note": "This is one small glass. Its step scatters from glass to glass by 0.6 to 1.2 V, depending on the layer, so only the mean of many is a prediction. A state's shares are as our DFT code divides it among the atoms, and another division would give other shares.", "caution": "Some of these results are doubtful; see the notes after them.", "zero_of_the_shifts": "The blank only adds HfO₂ to HfO₂, which should shift nothing, yet its vacuum step lies 0.26 ± 0.05 V from that of the stack with no layer, for an unknown cause. So the zero of these shifts is unsure by about that much, and those from the blank were mostly more negative than the measured ones.", "threshold_shift_of_all_cells_V": {"mean": -1.155, "standard_error": 0.095, "cells": 125, "mean_from_the_stack_with_no_layer": -0.887}, "r2SCAN": {"vacuum_step_hafnia_less_silica_eV": -0.117, "slab_gap_eV": 3.627, "highest_filled_state_shares": {"O": 0.94, "Si": 0.05, "Hf": 0.0, "Rb": 0.01, "Tb": 0.0}, "lowest_empty_state_shares": {"O": 0.6, "Si": 0.27, "Hf": 0.01, "Rb": 0.09, "Tb": 0.03}, "threshold_shift_V": -1.432, "largest_force_left_eV_per_angstrom": 0.701, "dopants": {"Rb": {"effective_coordination_number": 4.3, "oxygen_bond_angstrom": 2.847, "share_of_its_oxygens_on_Si": 0.78, "share_of_its_oxygens_on_Hf": 0.33}, "Tb": {"effective_coordination_number": 5.33, "oxygen_bond_angstrom": 2.284, "share_of_its_oxygens_on_Si": 0.39, "share_of_its_oxygens_on_Hf": 0.61}}, "Si_O_Si_bridges": 44, "oxygens_on_one_Si": 9, "O_O_bonds": 0}, "structure_from_the_learned_potentials": {"cell_angstrom": [10.5, 10.5, 30.0], "elements": "O O Si O O O O O O O Si O O O Si Si O O Si Si O O Si Si O O Si O Si Si O Si Si Si Si Si O Si Si O Si O Si O O O O O Si O O O O O O Si O O O O O O O Si O O Si O O O O O Hf O O Hf O O O O O Hf Hf Hf O Hf O O O O Hf O O O Hf O O Hf Hf O O O O O O O Hf O O O Hf Hf Hf O O O O O O O O Hf O O O Hf Hf Hf O Hf O Hf O O Hf O O O O Hf Hf Hf O O Rb O Rb Tb O O Rb O O O Tb O Tb O Rb Tb", "tags": "0101110100101101000010010111110001110000000001010000111101111101111110002112122122111122222122111122112112122111211221212211211212222112112212211111111111111111", "positions_angstrom": [[8.918, 8.432, 8.676], [3.012, 5.505, 12.512], [9.775, 1.052, 7.442], [8.026, 10.027, 10.468], [9.473, 7.888, 11.222], [5.858, 0.405, 11.579], [4.837, 8.443, 8.273], [9.554, 5.928, 16.36], [6.283, 1.078, 8.889], [0.777, 1.049, 6.854], [4.646, 7.214, 15.554], [5.702, 6.305, 5.845], [0.254, 10.084, 10.703], [2.466, 6.96, 10.431], [7.134, 6.383, 6.717], [3.666, 6.708, 13.391], [3.78, 4.45, 5.59], [2.109, 9.531, 5.73], [1.842, 8.138, 6.571], [5.511, 2.351, 8.244], [5.167, 8.738, 15.662], [2.535, 3.349, 7.544], [4.111, 5.93, 6.241], [8.859, 3.265, 10.693], [6.579, 3.515, 8.021], [3.041, 7.138, 14.859], [0.454, 1.194, 10.24], [7.955, 4.162, 14.437], [10.381, 6.927, 12.217], [9.358, 9.153, 10.172], [4.159, 5.885, 7.865], [8.142, 3.76, 7.743], [2.794, 3.078, 9.113], [0.543, 2.583, 14.929], [2.096, 5.532, 11.109], [0.204, 4.966, 16.958], [8.94, 2.442, 7.142], [2.239, 0.499, 6.428], [9.228, 8.556, 7.085], [8.087, 7.658, 6.315], [5.133, 6.892, 8.708], [8.111, 5.044, 6.718], [3.501, 2.99, 6.279], [4.367, 2.756, 9.312], [4.866, 2.257, 6.769], [10.287, 2.448, 11.017], [2.849, 6.98, 5.922], [8.718, 4.296, 11.895], [3.508, 9.333, 8.603], [3.264, 0.193, 7.709], [6.653, 6.576, 8.26], [2.259, 8.384, 8.14], [4.984, 7.006, 10.325], [0.525, 5.665, 11.372], [9.957, 1.395, 14.969], [3.695, 7.89, 10.868], [0.204, 7.961, 6.628], [2.427, 4.306, 10.117], [7.7, 2.144, 10.783], [0.997, 7.7, 13.051], [3.879, 8.037, 12.454], [0.504, 3.538, 16.313], [8.663, 4.085, 9.254], [6.889, 0.761, 10.449], [3.497, 9.379, 10.228], [9.476, 6.209, 13.397], [9.129, 4.529, 13.492], [1.932, 1.759, 9.748], [0.007, 4.9, 18.591], [9.102, 10.183, 6.833], [2.8, 1.732, 5.497], [9.939, 0.973, 9.062], [10.162, 8.028, 24.076], [4.804, 10.48, 20.831], [8.349, 10.475, 20.845], [6.662, 2.78, 24.079], [1.406, 5.292, 20.781], [1.415, 4.073, 24.451], [3.162, 1.305, 22.689], [6.302, 8.073, 18.352], [10.16, 9.28, 22.493], [3.162, 2.779, 24.077], [4.799, 1.231, 19.15], [10.134, 8.918, 20.3], [6.911, 2.511, 19.152], [6.504, 9.665, 17.049], [8.412, 1.634, 24.503], [3.162, 6.556, 22.691], [6.663, 6.555, 22.691], [8.411, 9.323, 24.451], [8.412, 5.443, 22.978], [9.864, 2.327, 19.371], [10.163, 6.557, 22.687], [1.411, 1.632, 24.501], [1.331, 1.256, 19.258], [4.905, 2.756, 20.549], [3.075, 10.444, 18.853], [10.3, 3.978, 20.406], [3.162, 8.029, 24.078], [4.912, 1.633, 24.502], [1.373, 10.426, 20.83], [10.054, 10.306, 18.845], [10.162, 1.306, 22.69], [4.959, 0.688, 17.067], [1.437, 7.921, 20.598], [4.913, 6.883, 24.503], [4.866, 6.529, 18.939], [6.661, 9.278, 22.494], [10.161, 4.03, 22.496], [4.822, 6.326, 16.834], [6.629, 8.975, 20.414], [8.305, 1.085, 19.073], [6.664, 8.028, 24.078], [3.147, 7.765, 18.697], [1.521, 5.953, 16.88], [4.908, 4.074, 24.451], [8.409, 4.075, 24.453], [3.248, 5.192, 18.874], [6.662, 1.306, 22.691], [3.119, 2.423, 18.793], [8.414, 6.882, 24.503], [4.912, 0.192, 22.978], [8.315, 7.92, 20.204], [1.464, 2.759, 20.668], [3.162, 4.029, 22.493], [3.204, 3.832, 20.354], [6.577, 4.106, 20.321], [1.411, 0.193, 22.976], [4.905, 5.274, 20.814], [4.912, 5.443, 22.979], [4.911, 9.323, 24.451], [8.411, 0.194, 22.978], [6.662, 4.028, 22.495], [4.914, 7.902, 20.539], [3.14, 9.062, 20.349], [1.41, 9.324, 24.449], [10.36, 7.616, 18.655], [8.46, 4.789, 20.827], [3.162, 9.278, 22.494], [10.162, 2.779, 24.079], [1.56, 6.538, 19.032], [1.411, 5.443, 22.979], [1.411, 6.883, 24.503], [6.517, 10.413, 19.009], [7.283, 1.717, 14.102], [2.067, 1.95, 14.823], [6.932, 8.175, 12.661], [0.723, 7.284, 15.21], [7.953, 0.697, 17.122], [8.232, 8.665, 16.518], [3.329, 0.915, 12.319], [6.634, 5.453, 18.828], [0.085, 3.742, 13.798], [5.127, 6.454, 14.111], [8.321, 6.936, 18.004], [1.224, 9.216, 15.862], [2.772, 0.232, 16.369], [1.136, 1.092, 17.296], [3.702, 3.864, 16.33], [9.942, 10.367, 16.5]]}, "structure_after_r2SCAN": {"cell_angstrom": [10.5, 10.5, 30.0], "elements": "O O Si O O O O O O O Si O O O Si Si O O Si Si O O Si Si O O Si O Si Si O Si Si Si Si Si O Si Si O Si O Si O O O O O Si O O O O O O Si O O O O O O O Si O O Si O O O O O Hf O O Hf O O O O O Hf Hf Hf O Hf O O O O Hf O O O Hf O O Hf Hf O O O O O O O Hf O O O Hf Hf Hf O O O O O O O O Hf O O O Hf Hf Hf O Hf O Hf O O Hf O O O O Hf Hf Hf O O Rb O Rb Tb O O Rb O O O Tb O Tb O Rb Tb", "tags": "0101110100101101000010010111110001110000000001010000111101111101111110002112122122111122222122111122112112122111211221212211211212222112112212211111111111111111", "positions_angstrom": [[8.918, 8.432, 8.676], [2.618, 5.518, 12.531], [9.775, 1.052, 7.442], [7.946, 10.043, 10.436], [9.406, 7.929, 11.222], [5.717, 0.502, 11.531], [4.837, 8.443, 8.273], [8.525, 6.085, 16.383], [6.283, 1.078, 8.889], [0.777, 1.049, 6.854], [3.668, 7.35, 15.716], [5.702, 6.305, 5.845], [0.178, 10.127, 10.759], [2.338, 6.916, 10.348], [7.134, 6.383, 6.717], [2.723, 6.919, 13.439], [3.78, 4.45, 5.59], [2.109, 9.531, 5.73], [1.842, 8.138, 6.571], [5.511, 2.351, 8.244], [4.02, 8.925, 15.884], [2.535, 3.349, 7.544], [4.111, 5.93, 6.241], [8.809, 3.254, 10.676], [6.579, 3.515, 8.021], [2.125, 7.241, 15.012], [0.428, 1.22, 10.26], [7.342, 4.612, 14.094], [10.247, 6.847, 12.088], [9.283, 9.196, 10.183], [4.159, 5.885, 7.865], [8.142, 3.76, 7.743], [2.794, 3.078, 9.113], [-0.336, 2.621, 15.197], [1.92, 5.506, 11.036], [-0.877, 5.127, 17.072], [8.94, 2.442, 7.142], [2.239, 0.499, 6.428], [9.228, 8.556, 7.085], [8.087, 7.658, 6.315], [5.133, 6.892, 8.708], [8.111, 5.044, 6.718], [3.501, 2.99, 6.279], [4.367, 2.756, 9.312], [4.866, 2.257, 6.769], [10.256, 2.493, 11.014], [2.849, 6.98, 5.922], [8.556, 4.342, 11.806], [3.508, 9.333, 8.603], [3.264, 0.193, 7.709], [6.653, 6.576, 8.26], [2.259, 8.384, 8.14], [4.874, 6.992, 10.331], [0.313, 5.624, 11.168], [8.984, 1.529, 15.136], [3.546, 7.844, 10.863], [0.204, 7.961, 6.628], [2.372, 4.295, 10.085], [7.677, 2.133, 10.76], [0.97, 7.454, 12.967], [3.446, 8.075, 12.448], [-0.542, 3.662, 16.509], [8.663, 4.085, 9.254], [6.824, 0.772, 10.465], [3.438, 9.347, 10.215], [9.298, 6.251, 13.304], [8.713, 4.619, 13.398], [1.916, 1.763, 9.761], [-1.157, 5.114, 18.691], [9.102, 10.183, 6.833], [2.8, 1.732, 5.497], [9.939, 0.973, 9.062], [9.02, 8.206, 24.199], [3.688, 10.66, 20.955], [7.223, 10.656, 20.964], [5.52, 2.958, 24.201], [0.251, 5.477, 20.892], [0.273, 4.251, 24.573], [2.02, 1.483, 22.812], [5.197, 8.246, 18.522], [9.018, 9.457, 22.615], [2.02, 2.956, 24.199], [3.705, 1.423, 19.295], [9.012, 9.1, 20.432], [5.778, 2.673, 19.287], [5.4, 9.824, 17.205], [7.27, 1.812, 24.626], [2.02, 6.734, 22.814], [5.521, 6.733, 22.813], [7.269, 9.501, 24.573], [7.27, 5.62, 23.101], [8.734, 2.521, 19.466], [9.021, 6.735, 22.81], [0.269, 1.81, 24.624], [0.212, 1.431, 19.374], [3.769, 2.936, 20.683], [1.985, 10.618, 18.977], [9.16, 4.16, 20.522], [2.02, 8.207, 24.2], [3.77, 1.81, 24.625], [0.238, 10.61, 20.938], [8.91, 10.479, 18.968], [9.02, 1.484, 22.813], [3.896, 0.898, 17.21], [0.319, 8.102, 20.729], [3.771, 7.06, 24.625], [3.762, 6.702, 19.094], [5.519, 9.456, 22.617], [9.019, 4.208, 22.619], [3.827, 6.469, 17.006], [5.518, 9.148, 20.547], [7.194, 1.258, 19.177], [5.522, 8.206, 24.2], [2.034, 7.947, 18.823], [0.464, 6.09, 17.003], [3.766, 4.251, 24.574], [7.267, 4.253, 24.575], [2.123, 5.38, 19.014], [5.52, 1.484, 22.814], [1.995, 2.596, 18.924], [7.272, 7.06, 24.626], [3.77, 0.37, 23.1], [7.211, 8.091, 20.329], [0.322, 2.945, 20.776], [2.02, 4.207, 22.615], [2.065, 4.008, 20.481], [5.449, 4.273, 20.457], [0.269, 0.371, 23.098], [3.778, 5.447, 20.938], [3.77, 5.621, 23.101], [3.769, 9.501, 24.574], [7.269, 0.372, 23.1], [5.52, 4.206, 22.617], [3.791, 8.083, 20.685], [2.033, 9.241, 20.48], [0.268, 9.501, 24.571], [9.265, 7.829, 18.754], [7.328, 4.966, 20.949], [2.02, 9.455, 22.616], [9.02, 2.957, 24.201], [0.444, 6.736, 19.173], [0.269, 5.621, 23.101], [0.269, 7.06, 24.626], [5.412, 10.593, 19.139], [6.374, 2.258, 14.623], [1.171, 1.998, 15.16], [6.47, 7.17, 12.981], [-0.122, 7.321, 15.254], [6.867, 0.864, 17.22], [7.083, 8.788, 16.674], [3.284, 0.618, 12.414], [5.522, 5.61, 18.972], [-0.534, 3.753, 13.967], [4.194, 6.644, 14.312], [7.23, 7.074, 18.139], [0.134, 9.291, 15.851], [1.76, 0.284, 16.547], [0.044, 1.137, 17.425], [2.593, 4.052, 16.507], [8.859, 10.411, 16.639]]}, "notes_on_the_results": {"known_limit": "Where our DFT code holds a lanthanide's 4f shell in the core, it uses pslibrary's PAW files with an added f projector. That projector was set by agreement with VASP, so a repeat in VASP isn't wholly independent. "}, "run_times": ["melt and quench of 2 cells with the learned potential PET-MAD, 64 runs (160 atoms): 2,003 to 4,885 s each on 4 vCPUs (AMD EPYC, Intel Xeon).", "r²SCAN relaxation in our DFT code, 125 runs (160 atoms): 117 to 984 s each on 16 vCPUs (AMD EPYC, Intel Xeon).", "HSE06 single point in our DFT code, 4 runs (160 atoms): 508 to 634 s each on 16 vCPUs (AMD EPYC)."]}